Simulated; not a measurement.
{"formula": "CrN", "space_group": "P6_3/mmc", "property": "electron–phonon coupling and superconductivity", "method": {"name": "An attempt at harmonic phonons and their coupling to the electrons by linear response in r²SCAN, without spin–orbit coupling, and then at the isotropic Eliashberg equations, with an assumed μ* of 0.13, the conventional value (arXiv:cond-mat/9604124), which we take at the phonons' root mean square energy", "program": "dft", "known_error": "In our tests on 39 superconductors it gave 0.3 to 5.5 times the measured transition temperature, and typically 1.3 times, on 20 its λ was typically 1.5 times the value inferred from experiment, and a few metals that hardly superconduct, or don't, got transitions of up to 12 K."}, "notes": ["Spin fluctuations are left out, and if they are strong here they would lower the transition, or remove it.", "In our test, V and two compounds of Ni got three to five times their measured transitions, and other crystals that are rich in V, Cr or Ni may too.", "The remaining notes are on the crystal's structure and ground state.", "r²SCAN can give a metal moments that are too large, or that the real one lacks, and can choose the wrong order."], "caution": "Some of these results are doubtful; see the notes after them.", "values": {"electron_phonon_coupling_lambda": null, "superconducting_temperature_K": null}, "structure": {"cell": {"a": 2.819, "c": 10.211}, "sites": [["Cr", "2a", 0, 0, 0], ["Cr", "2b", 0, 0, 0.25], ["N", "4f", "1/3", "2/3", 0.1231]], "relaxed_in": "r²SCAN", "starting_structure": "a guess, made by putting other elements into another crystal's structure, and relaxing or resizing it with learned potentials"}, "ground_state": {"method": "r²SCAN", "program": "dft", "energy_above_hull_meV_per_atom": 223, "magnetic_order": "antiferromagnetic"}, "notes_on_the_results": {"notes": ["No value is given. The ground state has moments, which a run in PBEsol didn't keep, and this calculation is of the crystal without them.", "The run for the linear response has 5.9 times as many states at the Fermi level as the ground state's, so its coupling could be that of another state. Relaxed again, its volume is 9.5% smaller and its cell's proportions change by 6%. The run's numbers follow all the same. They may be far off.", "The DFT code relaxed the crystal again in r²SCAN, where its volume is 9.5% smaller and its cell's proportions change by 6%. Linear response gave its harmonic phonons and their coupling to the electrons, on a mesh that stands for a supercell 13 Å wide. The electrons' smearing of 0.4 eV, with which the phonons were calculated, can hide a weak charge-density wave. For the sums over the Fermi surface, the phonons and their coupling were interpolated onto a much denser mesh.", "Coupling: λ = 0.62, with 0.70 states per eV per atom at r²SCAN's Fermi level. The density of states is averaged over much less than 0.1 eV, and a mean over that range differs from it. The phonons that couple have a logarithmic mean of 36.3 meV and a root mean square of 44.7 meV, so λ⟨ω²⟩ = 1246 meV². That product goes inversely as the mass of the atoms that move, so it weighs light atoms most, and compares the strength of scattering only between crystals of like masses. The highest phonon is 88.2 meV.", "Phonons under 31.7 meV give half of λ. By wavevector, the 40% of the zone that couples most strongly gives half. The three lowest of the 24 branches give 38%. By the atoms that move, Cr gives 0.44 and N gives 0.18.", "Transition: the isotropic Eliashberg equations give 7.0 K with an assumed repulsion of μ* = 0.13 at the phonons' root mean square energy, 10.1 K with 0.10 and 4.6 K with 0.16. McMillan's formula gives 7.8 K, and Allen and Dynes's 8.0 K.", "The anisotropic equations, which let the gap vary over the Fermi surface as it can in a clean crystal, and follow the density of states away from the Fermi level, give 9.9 K. At a quarter of that temperature, the middle 90% of the states at the Fermi level have gaps of 0.78 to 2.04 meV, a spread of 95% of their mean.", "The coupling makes the electrons 1 + λ = 1.62 times as heavy, and with that their heat capacity over the temperature is γ = 5.32 mJ/(mol K²) per formula unit. The bands alone give a plasma energy of E = 5.1 eV and a Fermi speed of v = 0.34 × 10⁶ m/s, in the mean over directions. Without defects, the London penetration depth is then ħc√(1 + λ)/E = 49 nm. Mitrović's fit gives a superconducting gap of Δ = 1.08 meV for the isotropic transition, and so a coherence length of ħv/(πΔ(1 + λ)) = 40.7 nm.", "With an eighth of the points on the mesh for the Fermi surface, λ comes out within 1%, and the transition within 0.1 K. The full mesh's density of states is within 3% of the converged one. The phonons' own mesh wasn't refined. At q = (0.5, 0, 0) and q = (0.5, 0, 0.5) in the reciprocal axes of the cell that is given, where a distortion would double the primitive cell, the phonons are merely interpolated, so an instability there could be missed.", "The remaining notes are on the crystal's structure and ground state.", "The crystal lies 223 meV per atom above another structure of this formula, a measured one (COD 9016422) in space group Fm-3m.", "In its magnetic order, a distortion strains the crystal by up to 2.6% and shifts atoms by up to 0.04 Å, which is averaged out in the structure that is given.", "The ground state's bands, in r²SCAN, touch or overlap only slightly, and that functional can close a real gap."]}, "run_times": {"this_property": ["r²SCAN single point, 2 runs (8 atoms): 4 s (192 k-points) and 9 s (1,620 k-points) on 4 vCPUs (AMD EPYC).", "r²SCAN relaxation (8 atoms, 676 k-points, 7 steps): 13 s on 4 vCPUs (AMD EPYC).", "r²SCAN DFPT electron–phonon coupling with its ground state, Boltzmann resistivity and Eliashberg equations (8 atoms, 400 k-points, 50-point q-mesh, 10,800-point fine k- and q-mesh): 21 min on 60 vCPUs (AMD EPYC).", "Together these used 21 vCPU-hours."]}}